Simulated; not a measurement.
{"formula": "Na2TlYCl6", "space_group": "R-3", "property": "effective masses", "method": {"name": "r²SCAN+rVV10 without spin–orbit coupling or phonons, as the bare bands' conductivity masses, averaged over each edge's carriers at 300 K", "program": "The DFT code and BoltzTraP2 26.3.1"}, "notes": ["A carrier's mass is the harmonic mean over directions.", "The distance to the next band is the least at one k-point, among the states within 0.1 eV of the edge.", "Spin–orbit coupling on its heavy atoms can change the masses markedly.", "Coordinates of k are in the reciprocal axes of the conventional cell.", "The remaining notes are on the crystal's structure and ground state.", "The gap of a halide in r²SCAN+rVV10 is typically 25 to 35% too narrow, by our tests.", "With spin–orbit coupling a gap in r²SCAN+rVV10 is usually too narrow, so it needn't be nearer the real one than the gap without."], "caution": "Some of these results are doubtful; see the notes after them.", "structure": {"cell": {"a": 7.261, "c": 19.164}, "sites": [["Na", "6c", 0, 0, 0.3093], ["Tl", "3a", 0, 0, 0], ["Y", "3b", 0, 0, 0.5], ["Cl", "18f", 0.0236, 0.2995, 0.4164]], "relaxed_in": "r²SCAN+rVV10", "starting_structure": "a calculated one, made by putting other elements into a structure from the Materials Project or the Crystallography Open Database and relaxing it with the learned potential PET-OMat"}, "values": {"electron_mass_mₑ": 1.5, "electron_masses_by_direction_mₑ": {"in the ab plane": 1.6, "along c": 1.4}, "electron_density_of_states_mass_mₑ": 2.9, "effective_density_of_conduction_states_at_300_K_per_cm3": 1.2e+20, "conduction_bottom_at": "zone-boundary point k = (0.5, 0, 0.5)", "distance_to_the_next_conduction_band_eV": 0.03, "hole_mass_mₑ": 3.6, "hole_masses_by_direction_mₑ": {"in the ab plane": 2.8, "along c": 8.4}, "hole_density_of_states_mass_mₑ": 5.7, "effective_density_of_valence_states_at_300_K_per_cm3": 3.4e+20, "valence_top_at": "zone-boundary point k = (0, 0, 1.5)", "distance_to_the_next_valence_band_eV": 0.77}, "ground_state": {"method": "r²SCAN+rVV10", "program": "dft", "energy_above_hull_meV_per_atom": 54, "magnetic_order": "none"}, "notes_on_the_results": {"on_the_method": {"known_error": "We have no test on bands as narrow as its holes', whose masses depend strongly on the functional, and whose real carriers often hop as small polarons."}}, "run_times": {"this_property": ["r²SCAN+rVV10 single point with band energies, 5 runs (10 atoms, 50 k-points): from 5 s (bands at 40 k-points) to 18 s (bands at 287 k-points) on 16 vCPUs, summing to 52 s.", "r²SCAN+rVV10 single point with band energies (10 atoms, 50 k-points, bands at 1 k-point): 7 s on 4 vCPUs (Intel Xeon).", "BoltzTraP2, band interpolation and Boltzmann transport (10 atoms, 4 bands, 558 irreducible k-points): 6 s on 4 vCPUs (AMD EPYC).", "Together these used 15 vCPU-minutes."]}}